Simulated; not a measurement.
{"formula": "Y2Ni5Ge3", "space_group": "Cmc2_1", "property": "electric field gradients and quadrupole couplings", "method": {"name": "r²SCAN", "program": "our DFT code", "known_error": "In our tests on 74 crystals, 83 quadrupole couplings of various elements lay typically 10% from the measured ones, and within 25% four times in five, though small ones can be far off."}, "notes": ["The gradients are for atoms at rest. Vzz is the tensor's principal value of largest size. A coupling is the size of eQVzz/h, for the isotope's tabulated quadrupole moment Q (Stone, IAEA, INDC(NDS)-0833, 2021). A site's number counts its element's sites in the structure's order."], "caution": "Some of these results are doubtful; see the notes after them.", "structure": {"cell": {"a": 3.913, "b": 23.355, "c": 6.687}, "sites": [["Y", "4a", 0, 0.0218, 0], ["Y", "4a", 0, 0.342, 0.4624], ["Ni", "4a", 0, 0.1052, 0.6637], ["Ni", "4a", 0, 0.2123, 0.6699], ["Ni", "4a", 0, 0.213, 0.3004], ["Ni", "4a", 0, 0.3515, 0.9929], ["Ni", "4a", 0, 0.4475, 0.8203], ["Ge", "4a", 0, 0.113, 0.2982], ["Ge", "4a", 0, 0.2542, 0.985], ["Ge", "4a", 0, 0.4481, 0.1914]], "relaxed_in": "r²SCAN", "starting_structure": "a calculated one from the Alexandria database"}, "values": {"sites": {"Y1": {"Vzz_1e21_V_per_m2": 2.18, "asymmetry": 0.68}, "Y2": {"Vzz_1e21_V_per_m2": 1.11, "asymmetry": 0.51}, "Ni1": {"Vzz_1e21_V_per_m2": 2.42, "asymmetry": 0.0, "isotope": "61Ni", "quadrupole_coupling_size_MHz": 9.49, "highest_NQR_line_MHz": 4.74}, "Ni2": {"Vzz_1e21_V_per_m2": 0.82, "asymmetry": 0.43, "isotope": "61Ni", "quadrupole_coupling_size_MHz": 3.21, "highest_NQR_line_MHz": 1.65}, "Ni3": {"Vzz_1e21_V_per_m2": 1.52, "asymmetry": 0.19, "isotope": "61Ni", "quadrupole_coupling_size_MHz": 5.97, "highest_NQR_line_MHz": 3.0}, "Ni4": {"Vzz_1e21_V_per_m2": -0.84, "asymmetry": 0.34, "isotope": "61Ni", "quadrupole_coupling_size_MHz": 3.31, "highest_NQR_line_MHz": 1.69}, "Ni5": {"Vzz_1e21_V_per_m2": 1.44, "asymmetry": 0.49, "isotope": "61Ni", "quadrupole_coupling_size_MHz": 5.66, "highest_NQR_line_MHz": 2.94}, "Ge1": {"Vzz_1e21_V_per_m2": 3.57, "asymmetry": 0.57, "Vzz_axis": "towards a neighbouring Ni", "isotope": "73Ge", "quadrupole_coupling_size_MHz": 16.9, "highest_NQR_line_MHz": 2.74}, "Ge2": {"Vzz_1e21_V_per_m2": 2.17, "asymmetry": 0.2, "Vzz_axis": "along a", "isotope": "73Ge", "quadrupole_coupling_size_MHz": 10.3, "highest_NQR_line_MHz": 1.71}, "Ge3": {"Vzz_1e21_V_per_m2": -4.38, "asymmetry": 0.98, "isotope": "73Ge", "quadrupole_coupling_size_MHz": 20.8, "highest_NQR_line_MHz": 3.18}}}, "ground_state": {"method": "r²SCAN", "program": "our DFT code", "energy_above_hull_meV_per_atom": 48, "magnetic_order": "none"}, "notes_on_the_results": {"notes": ["By Löwdin's projections, Ge1's p orbital along the axis of Vzz holds 1.08 electrons, and the two across it 1.12 each on average; Ge2's p orbital along the axis of Vzz holds 1.11 electrons, and the two across it 1.10 each on average; Ge3's p orbital along the axis of Vzz holds 1.12 electrons, and the two across it 1.12 each on average. These counts move charge from anions to cations, so they compare only between sites with like neighbours, and to about 0.03 electron. In our tests an imbalance of under 0.2 electron followed the gradient poorly.", "The gradient at Ni1, Ni2, Ni3, Ni4 and Ni5 is less sure than the known error says. In our repeats of gradients over 0.3 × 10²¹ V/m² that passed our other checks, our DFT code's and VASP's sizes differed by over a quarter at 17 of 48 sites of Ni and 12 of 44 of Ir, against 4% of all others.", "At Y1, Y2, Ni1, Ni2, Ni3, Ni4 and Ni5, a coarser mesh of k-points may change the gradient by up to a quarter, or by 0.04 × 10²¹ V/m² where it is small.", "Where the asymmetry is near 1, Vzz's sign and axis say little."]}, "run_times": {"this_property": ["Our DFT code, r²SCAN single point with electric field gradients, 2 runs (20 atoms): 58 s (360 k-points) and 2.4 min (864 k-points) on 16 vCPUs.", "Our DFT code, r²SCAN single point (20 atoms, 360 k-points): 88 s on 16 vCPUs (AMD EPYC).", "Together these used 77 vCPU-minutes."]}}